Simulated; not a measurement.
{"property": "adsorption energy beyond DFT", "adsorbate": "NH2", "adsorbate_name": "amino radical", "adsorbate_formula": "H2N", "surface": "bare NiSi(010), in the setting Pnma, whose b is the shortest axis", "series": ["Adsorption of NHx on bare NiSi(010), in the setting Pnma, whose b is the shortest axis, changing the number of H", "Adsorption of the radicals CH3, NH2, OH and F on bare NiSi(010), in the setting Pnma, whose b is the shortest axis, changing the element", "Adsorption of NH2 on bare silicides and aluminides, changing the compound"], "definition": "The energy of the slab with one adsorbate, less those of the relaxed clean slab and the free adsorbate, so that a negative one means binding. It has no zero-point, thermal or spin–orbit term.", "slab": "The slab was cut from the bulk crystal, with 5 atomic layers. The lowest 2 are held at the bulk's places. Its cell has 40 Ni and 40 Si, and one adsorbate on one side, which is 0.89 per nm².", "structures": "A value beyond DFT is from single points on r²SCAN+rVV10's lattice and structures, and not at its own minimum. The structure with the adsorbate is the lowest found in which it stays whole, from poses that learned potentials proposed. Its N is bonded to 1 Si of the surface.", "methods": {"RPA": "Exact exchange and the RPA's correlation on PBEsol's orbitals, with PAW, cutoffs of 570 eV for the orbitals and 200 eV for the response, and the DFT code's own corrections for that cutoff and for the mesh. It takes the whole slab, without spin, in a cell 22 Å high, with a shifted 2×2 mesh, and the free adsorbate in a box, spin-polarised, with 1 unpaired electron. The slab has Fermi–Dirac smearing of 0.1 eV.", "the functionals": "Plane-wave PAW DFT, with a dipole correction and Gaussian smearing of 0.2 eV, extrapolated to none. r²SCAN+rVV10 relaxed the slabs at a cutoff of 570 eV with a shifted 2×2 mesh, and their energies are single points with a shifted 3×3 mesh. rev-vdW-DF2, vdW-DF2 and RPBE each relaxed the lowest structure and its references again, with no search of its own (so a looser form may be lower in it) and with the slab scaled to its own lattice, at 510 eV (570 for vdW-DF2). The free adsorbate is in a box, at Γ with 0.01 eV of smearing. The DFT code's cutoffs are the middle of a smooth edge, and its single points have its search for lower electronic states. The slab's runs have no spin, and that with the adsorbate was tested for a magnetic state."}, "known_errors": {"beyond DFT": "This sort of face and adsorbate is unchecked against measurements. In tests of convergence alone, a finer mesh or a higher response cutoff moved the RPA by 0.01 eV (1%) on average.", "the functionals": "This sort of face wasn't checked against measurements. On others r²SCAN+rVV10 mostly bound small adsorbates too strongly, with mean errors of 23% for atoms, radicals and CO on bare metals, 31% for other molecules there and 41% on bare conducting compounds. Against the RPA on its own structures, on Cu, Ru, Mo and TiN, r²SCAN+rVV10 bound molecules more strongly by 0.42 eV on average (44%, in 38 cases), and atoms and radicals by 0.45 eV (12%, in 17). rev-vdW-DF2 did so by 21% and 13%. In 70 random cases, two searches that were at least as thorough as this one differed by over 0.05 eV in five (by up to 1.2 eV, or about 50%), and in a sixth only one of them found a minimum with the molecule whole. So a lower structure is missed in a few per cent or more. In 25 cases, 1.3 to 2 times the area moved the energy by 0.02 eV on average (1%), and 0.19 at most. On ten metallic faces two more held layers moved CO's and O's energies by 0.06 eV on average (2%), and by 0.13 at most."}, "notes": ["This five-layer slab takes a (1×2) distortion of up to 0.5 Å, which is calculated and not a measured one, and an adsorbate can change it.", "The energies here count from a higher, metastable form."], "doubts": ["Some of these results are doubtful; see the notes after them."], "adsorption_energy_eV": {"RPA": -3.38, "r²SCAN+rVV10": -3.59, "rev-vdW-DF2": -3.56, "vdW-DF2": -3.07, "RPBE": -3.12}, "agreement": "All the methods agree on the sign.", "structure": {"about": "In Å, from the slab's nearest atom, with z along the outward normal.", "cell_ang": [[10.179, 0.0, 0.0], [0.0, 11.095, 0.0], [0.0, 0.0, 24.0]], "adsorbate": ["N 0.29 -0.57 1.59", "H 0.19 -1.54 1.86", "H 0.63 0.02 2.32"], "nearest_atoms_of_the_slab": ["Si 0.00 0.00 0.00", "Si 2.55 -2.70 -0.19", "Ni 0.84 -4.12 -0.19", "Ni -1.69 1.50 -0.20", "Ni 0.96 -1.62 -1.60", "Ni 0.87 2.23 -0.30", "Si -2.53 -2.67 -0.14", "Ni -1.55 -1.02 -1.51", "Si 1.85 0.58 -1.59", "Si -0.65 -3.24 -1.63"]}, "notes_on_the_results": {"doubts": ["In rev-vdW-DF2 an atom of the slab far from the adsorbate moved by 0.4 Å, so that value may depend on the size of the cell, and compare two forms of the slab."]}, "run_times": ["the RPA on PBEsol's orbitals, in the DFT code (83 atoms): 216 s on one H100.", "the RPA on PBEsol's orbitals, in the DFT code (80 atoms): 190 s on one H200.", "the RPA on PBEsol's orbitals, for the free adsorbate, in the DFT code (3 atoms): 16 s on one H100."]}